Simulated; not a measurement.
{"formula": "In3GaN4", "space_group": "Cm", "property": "point defect", "of": {"defect": "O on N's site", "site": ["N", "2a", 0.4337, 0, 0.0975]}, "method": {"name": "HSE06 supercell at one k-point, with the atoms relaxed from where r²SCAN left them after a search in PBEsol, and corrected for its size, with r²SCAN's changes of energy in a larger supercell of 144 atoms", "program": "VASP 6.6.1, with our DFT code for the band gap and the permittivities, and pydefect 0.10.1 for the correction", "known_error": "Twenty donors' levels were 0.13 eV from measured ones on average, but the eight deeper than 0.1 eV were 0.3 off and the worst 1.2; those tests had no larger supercell and no relaxation in the hybrid."}, "notes": ["Only the nearest neighbours are listed, so longer bonds may be left out. An element's sites are numbered in the order in which the structure lists them.", "A shallow level's depth isn't the hybrid's own, since the model takes its mass and permittivity from the study in r²SCAN."], "caution": "Some of these results are doubtful; see the notes after them.", "values": {"host_band_gap_eV": 1.02, "stable_charges": [1, 0], "further_charges_may_be_stable": true, "transition_levels": [{"charges": "+1/0", "above_valence_band_eV": 1.02, "below_conduction_band_eV": 0.0, "kind": "shallow donor"}]}, "structure": {"cell": {"a": 12.681, "b": 3.449, "c": 5.992, "beta": 117.93}, "sites": [["In", "2a", 0, 0, 0], ["In", "2a", 0.2441, 0, 0.9068], ["In", "2a", 0.4888, 0, 0.4893], ["Ga", "2a", 0.7457, 0, 0.4176], ["N", "2a", 0.1947, 0, 0.2137], ["N", "2a", 0.4337, 0, 0.0975], ["N", "2a", 0.6827, 0, 0.6624], ["N", "2a", 0.9213, 0, 0.5933]], "relaxed_in": "r²SCAN", "starting_structure": "an ordered model of a disordered alloy, made by putting other elements into a structure from the Materials Project or the Crystallography Open Database and relaxing it with the learned potential PET-OMat"}, "ground_state": {"method": "r²SCAN", "program": "our DFT code", "energy_above_hull_meV_per_atom": 47, "magnetic_order": "none"}, "notes_on_the_results": {"notes": ["Charges from +1 to −1 were calculated, in a supercell of 72 atoms whose images lie 10.3 Å apart. There, at one mean-value k-point, away from Γ, VASP relaxed 30 defect structures with PBEsol, and then, with r²SCAN, the best at each charge that the defect held. A relaxation stops, often at its first step in the second functional, once it is predicted to gain under 4 meV more in the first or 8 meV in the second, and that gain is counted. One that runs out of steps may have up to 50 meV left. The size correction (after Kumagai and Oba) uses a static permittivity of 11.9 to 13.2 by axis, from our DFT code's perturbation theory with r²SCAN. That functional gives this crystal a direct gap of only 0.33 eV, so the permittivity is a rough one, from a coarse k-mesh that avoids the points of high symmetry. Each of three sites of N had its own search through the charges. The numbers here are for the site N2, on which the defect costs least in r²SCAN, to within 0.05 eV, at a charge of +1. Of the four sites that N has, only three were calculated.", "VASP then relaxed the perfect cell and two of the defect's structures in HSE06, on the same lattice. The perfect cell's atoms moved by up to 0.01 Å, which gained 0.01 eV, and the defect's structures were given the same moves beforehand. The valence-band top is the perfect cell's highest level, moved by r²SCAN's step from its k-point to the true top. The gap of 1.02 eV is HSE06's by our DFT code on r²SCAN's structure, plus the 0.01 eV by which relaxing widened it at the cell's k-point.", "With r²SCAN, VASP also relaxed the states that are stable or nearly so in a larger supercell, of 144 atoms whose images lie 13.2 Å apart, and corrected them likewise. That changed their energies by −0.01 eV at +1. HSE06 wasn't run in that cell, and its energies at those charges are given the same changes.", "As the Fermi level rises through the gap, the defect's charge goes from +1 to 0. (+1/0) is shallow: no deeper state of its electron was found, and a hydrogen-like model with a calculated band mass of 0.082 free-electron masses binds it by under 0.01 eV. No negative state was found to be stable in the gap.", "Counting from the valence-band top, the study from r²SCAN's energies, in HSE06's gap of 1.01 eV on r²SCAN's structure, has (+1/0) shallow, under 0.01 eV from the conduction-band bottom by a hydrogen-like model.", "At a charge of +1, it has 4 In at 2.19 Å, where N had 4 In at 2.12 Å.", "In HSE06 some of the charge is in a band at a charge of 0, so that state is left out.", "The defect's own relaxation in HSE06 gained 0.01 eV at +1.", "At a charge of −1 the extra electrons spread widely from each of the search's usual starting structures that settled in PBEsol, whose conduction band lies too low. So four distorted starting structures were relaxed again at a k-point where that band lies 0.84 eV higher. None gave a settled structure with those electrons localised in the gap. A DX centre isn't ruled out.", "The levels on the other sites are only for information, and are from r²SCAN's energies in the first supercell, counted from HSE06's valence-band top. On N4 it costs 0.14 eV more in mid-gap, and has (+1/0) shallow, under 0.01 eV from the conduction-band bottom by a hydrogen-like model. On N1 it costs 0.34 eV more in mid-gap, and has (+1/0) shallow, under 0.01 eV from the conduction-band bottom by a hydrogen-like model.", "These further numbers aren't settled. A state at a charge of 0 isn't counted, since some of the charge is in a band. If it is counted, then by HSE06's own states, at +1 and 0, (+1/0) lies 0.89 eV inside the conduction band. The energy of so spread an electron depends on the cell. At its one k-point, the perfect crystal's lowest empty level lies 1.24 eV above the conduction-band bottom, and the electron gains up to 0.13 eV by exchange with itself.", "The remaining notes are on the crystal's structure and ground state.", "Another structure of this formula, one from the Materials Project in space group P6_3mc, lies 26 meV per atom below the crystal.", "In r²SCAN, a gap as narrow as this crystal's is often half the real one, or less."]}, "run_times": {"this_property": ["Our DFT code, r²SCAN single point (8 atoms, 80 k-points): 6 s on 4 vCPUs (Intel Xeon 6975P-C).", "Our DFT code, HSE06 single point with band energies (8 atoms, 135 k-points, bands at 1 k-point): 65 s on 16 vCPUs (AMD EPYC).", "Our DFT code, r²SCAN single point with band energies (8 atoms, 225 k-points, bands at 4 k-points): 16 s on 4 vCPUs (Intel Xeon).", "Our DFT code, r²SCAN DFPT permittivity and Born charges with their ground state (8 atoms, 80 k-points): 64 s on 16 vCPUs (AMD EPYC).", "Our DFT code, r²SCAN DFPT Γ-point phonons with their ground state (8 atoms, 80 k-points): 5.4 min on 16 vCPUs (AMD EPYC).", "pydefect, finite-size charge corrections, 29 runs: 2 to 4 s each on 4 vCPUs, summing to 66 s.", "Its runs, timed or not, include those on the perfect crystal, and the semilocal search for the defect's structures."]}}